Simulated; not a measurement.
{"formula": "BiBrCl4", "space_group": "C2/c", "property": "Bader charges", "method": {"name": "r²SCAN+rVV10, with Bader's analysis of the density", "program": "our DFT code", "known_error": "In our tests on over 100 crystals, our DFT code's and VASP's mean charges of an element differed by 0.01 e in the median, and by about 0.3 e at most, in perchlorates, where our DFT code's match a calculation with all the electrons."}, "notes": ["Sites are numbered by element in the order of the structure's list, and are given only where an element's atoms differ by 0.05 e or more.", "A Bader charge is not an oxidation state: in a salt it's usually smaller, and in an alloy it also counts how the atoms share the space.", "Our own script averages the atoms' charges, and gives any maximum of the density on a bond between two like atoms of a non-metal or metalloid to those atoms.", "The values leave out spin–orbit coupling.", "The remaining notes are on the crystal's structure and ground state.", "The gap of a halide in r²SCAN+rVV10 is typically 25 to 35% too narrow, by our tests.", "With spin–orbit coupling a gap in r²SCAN+rVV10 is usually too narrow, so it needn't be nearer the real one than the gap without."], "caution": "The crystal's structure or ground state is in some doubt; see the notes after the results.", "structure": {"cell": {"a": 5.958, "b": 19.377, "c": 6.662, "beta": 92.75}, "sites": [["Bi", "4e", 0, 0.0615, 0.25], ["Br", "4e", 0, 0.6639, 0.25], ["Cl", "8f", 0.2564, 0.036, 0.5958], ["Cl", "8f", 0.1887, 0.1616, 0.0045]], "relaxed_in": "r²SCAN+rVV10", "starting_structure": "a calculated one from the Alexandria database"}, "values": {"mean_charges_e": {"Bi": 1.76, "Br": 0.14, "Cl": -0.48}, "charges_of_unlike_sites_e": {"Cl1": -0.57, "Cl2": -0.38}, "mean_basin_volumes_Å3": {"Bi": 20.1, "Br": 32.7, "Cl": 30.4}}, "ground_state": {"method": "r²SCAN+rVV10", "program": "our DFT code", "energy_above_hull_meV_per_atom": 56, "magnetic_order": "none"}, "notes_on_the_results": {"notes": ["The basins leave out 9% of the cell, where the density is under 0.001 electrons per bohr³.", "The remaining notes are on the crystal's structure and ground state.", "The crystal's relaxation moved far from the starting structure."]}, "run_times": {"this_property": ["Our DFT code, r²SCAN+rVV10 single point with Bader charges (12 atoms, 108 k-points): 13 s on 16 vCPUs (Intel Xeon)."]}}